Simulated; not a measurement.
{"material": "Ag(111) on Bi₂O₃(−101) (bismite structure)", "family": "metal films on oxides and halides", "design": {"metal": "Ag(111)", "substrate": "Bi2O3(-101)"}, "interface": "Ag(111) on Bi₂O₃(−101) (bismite structure)", "metal_structure": "fcc", "model": "A clean film on a clean face, at 0 K. It is strained to a common cell with at least six of its atoms to a layer, and never to a smaller one or a multiple of that, even where the two lattices match, so it usually meets the face at many different sites. The work of adhesion is the work to part them, or twice the metal's surface energy if that is less. The contact angle follows from it by the Young–Dupré equation.", "method": "r²SCAN+rVV10 with PAW at 450 eV, in the DFT code. The learned potential PET-MAD searched for the face's reconstruction and the film's placing, and DFT relaxed the lowest that it found, with the ceramic's lower half held and the film's outer layers rigid. There is no dipole correction. Each material's crystal and surface energy, and an insulator's band edges, were calculated once beforehand, and aren't among this design's timed runs.", "check_against_measurements": {"summary": "The work of adhesion was compared with published wetting, mostly read at second hand (Harding 1970, Ogino 1973, Li 1992, Gladkikh 2015, and others). Nearly all is of liquid drops, whose works were divided by 0.78, the median ratio of the liquids' measured tensions to the calculated surface energies. On 46 pairs, changes were 0.73 J/m² off, against 0.84 for predicting none, but changes of substrate alone were no better than predicting none, and Fe, Co and Ni on silica came out about 1 J/m² too low. So the least change is supported only for a change of metal. A single contact angle, fitted to all pairs, does better, at 0.60. Pairs that reacted in the laboratory were left out, though some are allowed here, such as Ti on MgO. The angle was not scored, and the height and the barrier are unchecked. Three pairs that were found later, on Y₂O₃ and BaTiO₃, were missed by 0.4 to 0.6 J/m², and leave those figures nearly as they are. Only 16 of the listed crystals were compared, so the rest are unchecked, as are films of Sb, Bi and compounds.", "properties": {"work of adhesion": {"bar": "missed, with an error in a change of 0.73 J/m² where at most 0.45 was allowed, and 73% of signs right where 80% were needed", "least_change_taken_as_resolved": "0.8 J/m²"}}, "failed": {"a work of adhesion's change between two substrates": "an error in a change of 0.68 J/m², against a bar of 0.45 and 0.60 for predicting no change"}}, "warnings": ["There is no spin–orbit coupling, which weakens the bonds of metallic bismuth, and lowers the conduction edge of a compound of lead or bismuth."], "work_of_adhesion_J_per_m2": 0.64, "work_to_part_J_per_m2": 0.64, "work_to_part_before_sides_relax_J_per_m2": 0.72, "work_to_part_by_PET_MAD_J_per_m2": 0.34, "given_back_as_sides_relax_J_per_m2": {"film": 0.01, "ceramic": 0.07}, "contact_angle_degrees": 119, "metal_surface_energy_J_per_m2": 1.24, "ceramic_surface_energy_mean_of_both_faces_J_per_m2": 0.58, "first_layer_above_highest_ceramic_atom_angstrom": 2.33, "first_layer_to_nearest_ceramic_atom": {"Ag–O": {"least_angstrom": 2.36, "mean_angstrom": 3.51, "film_atoms": 17, "film_atoms_near_the_least": 2, "near_means_within_angstrom": 0.35}, "Ag–Bi": {"least_angstrom": 3.07, "mean_angstrom": 3.39, "film_atoms": 17, "film_atoms_near_the_least": 10, "near_means_within_angstrom": 0.35}}, "in_the_top_angstrom_of_a_cell_of_the_bare_face": "4 Bi and 5 O", "area_angstrom2": 121.0, "film_principal_strains": [0.016, -0.0256], "angle_as_laid_between_film_shortest_in_plane_bond_and_face_shortest_repeat_degrees": 19.8, "k_mesh": [4, 2, 1], "electron_barrier_with_HSE06_edges_eV": 1.55, "ceramic_HSE06_gap_on_its_mesh_eV": 3.32, "barrier_range_over_the_middle_atoms_eV": 0.67, "barrier_definition": "The bulk's HSE06 conduction edge, lined up on the electrostatic potential at the slab's middle atoms, less the slab's r²SCAN+rVV10 Fermi level. The range is the span of those atoms' line-ups. That span is between single sites of a thin, relaxed slab, and isn't the mean's error. In 173 test designs the innermost atoms alone moved the mean by at most about 0.25 eV.", "bulk_HSE06_and_r2SCAN_edges_seconds_on_16_CPUs": 382, "crystals": ["Bi₂O₃ is indexed in P21/c, with a = 5.855 Å, b = 8.078 Å, c = 7.450 Å, β = 112.7°, as DFT relaxed it. It started from the Crystallography Open Database's entry 1526458, which PET-MAD relaxed first."], "structure_relaxed_by_PET_MAD": {"cell_angstrom": [[7.492, 0.0, 0.0], [0.0, 16.157, 0.0], [0.0, 0.0, 29.766]], "elements": ["O", "O", "O", "O", "Bi", "Bi", "Bi", "Bi", "O", "O", "O", "O", "Bi", "Bi", "Bi", "Bi", "O", "O", "O", "O", "O", "O", "O", "O", "Bi", "Bi", "Bi", "Bi", "O", "O", "O", "O", "Bi", "Bi", "Bi", "Bi", "O", "O", "O", "O", "O", "O", "O", "O", "Bi", "Bi", "Bi", "Bi", "O", "O", "O", "O", "Bi", "Bi", "Bi", "Bi", "O", "O", "O", "O", "O", "O", "O", "O", "Bi", "Bi", "Bi", "Bi", "O", "O", "O", "O", "Bi", "Bi", "Bi", "Bi", "O", "O", "O", "O", "Ag", "Ag", "Ag", "Ag", "Ag", "Ag", "Ag", "Ag", "Ag", "Ag", "Ag", "Ag", "Ag", "Ag", "Ag", "Ag", "Ag", "Ag", "Ag", "Ag", "Ag", "Ag", "Ag", "Ag", "Ag", "Ag", "Ag", "Ag", "Ag", "Ag", "Ag", "Ag", "Ag", "Ag", "Ag", "Ag", "Ag", "Ag", "Ag", "Ag", "Ag", "Ag", "Ag", "Ag", "Ag", "Ag", "Ag", "Ag", "Ag", "Ag", "Ag", "Ag", "Ag", "Ag", "Ag", "Ag", "Ag", "Ag", "Ag", "Ag", "Ag", "Ag", "Ag", "Ag", "Ag", "Ag", "Ag", "Ag"], "positions_angstrom": [[3.703, 2.321, 5.659], [3.703, 10.399, 5.659], [6.666, 3.661, 6.012], [6.666, 11.739, 6.012], [1.277, 2.805, 5.5], [1.277, 10.883, 5.5], [4.377, 8.348, 5.749], [4.377, 0.269, 5.749], [2.112, 4.674, 5.866], [2.112, 12.753, 5.866], [6.638, 0.761, 6.08], [6.638, 8.84, 6.08], [4.543, 4.333, 5.652], [4.543, 12.412, 5.652], [0.209, 6.964, 5.895], [0.209, 15.043, 5.895], [2.162, 7.916, 6.366], [2.162, 15.994, 6.366], [5.519, 6.319, 6.51], [5.519, 14.397, 6.51], [1.11, 2.402, 7.571], [1.11, 10.48, 7.571], [4.345, 0.461, 7.842], [4.345, 8.539, 7.842], [6.369, 2.328, 7.797], [6.369, 10.406, 7.797], [1.833, 4.733, 8.411], [1.833, 12.812, 8.411], [0.348, 6.73, 7.961], [0.348, 14.808, 7.961], [4.498, 4.21, 7.813], [4.498, 12.288, 7.813], [2.276, 0.233, 8.463], [2.276, 8.311, 8.463], [5.592, 5.94, 8.602], [5.592, 14.018, 8.602], [7.208, 4.432, 9.211], [7.208, 12.511, 9.211], [2.94, 6.463, 9.43], [2.94, 14.542, 9.43], [6.08, 1.859, 10.874], [6.11, 9.968, 10.856], [2.35, 3.959, 10.56], [2.343, 12.06, 10.549], [3.882, 2.246, 11.207], [3.892, 10.349, 11.163], [7.037, 7.996, 11.478], [7.0, 16.059, 11.554], [4.797, 4.104, 11.973], [4.779, 12.215, 11.948], [1.26, 1.551, 11.904], [1.276, 9.687, 11.869], [7.519, 3.527, 11.448], [7.518, 11.626, 11.459], [3.057, 5.739, 11.742], [3.055, 13.827, 11.727], [5.008, 7.485, 12.098], [4.972, 15.505, 12.225], [0.741, 5.946, 12.127], [0.748, 14.08, 12.177], [3.781, 1.851, 13.291], [3.796, 9.954, 13.238], [7.128, 0.226, 13.662], [7.174, 8.283, 13.586], [1.52, 1.404, 14.023], [1.574, 9.432, 13.974], [4.9, 3.894, 14.183], [4.862, 11.968, 14.178], [2.556, 7.526, 13.968], [2.495, 15.635, 14.214], [7.153, 3.753, 13.749], [7.103, 11.874, 13.765], [4.776, 16.043, 14.26], [4.824, 7.958, 14.155], [0.836, 5.628, 14.23], [0.857, 13.694, 14.263], [2.636, 4.579, 13.697], [2.609, 12.644, 13.662], [5.386, 5.93, 14.713], [5.207, 13.991, 14.92], [2.537, 2.329, 17.129], [7.389, 1.364, 17.124], [4.75, 0.456, 17.217], [2.962, 5.164, 17.144], [7.825, 4.181, 17.156], [5.179, 3.241, 17.188], [3.409, 8.029, 17.145], [0.774, 7.078, 17.17], [5.616, 6.095, 17.045], [3.887, 10.856, 17.12], [1.234, 9.919, 17.13], [6.079, 8.97, 17.118], [4.324, 13.723, 17.087], [1.693, 12.746, 17.188], [6.555, 11.774, 17.155], [2.116, 15.628, 17.034], [6.96, 14.674, 17.11], [4.158, 1.954, 19.567], [1.533, 0.983, 19.505], [6.376, 0.037, 19.532], [4.613, 4.814, 19.514], [1.966, 3.851, 19.539], [6.815, 2.891, 19.543], [5.06, 7.633, 19.487], [2.406, 6.702, 19.533], [7.237, 5.752, 19.504], [5.496, 10.498, 19.532], [2.853, 9.556, 19.537], [7.694, 8.608, 19.534], [5.94, 13.355, 19.502], [3.314, 12.411, 19.509], [0.656, 11.455, 19.554], [3.723, 15.236, 19.494], [1.086, 14.315, 19.503], [5.793, 1.585, 21.913], [3.149, 0.634, 21.913], [0.505, -0.316, 21.913], [6.233, 4.436, 21.913], [3.589, 3.486, 21.913], [0.945, 2.535, 21.913], [6.674, 7.287, 21.913], [4.03, 6.337, 21.913], [1.386, 5.386, 21.913], [7.115, 10.138, 21.913], [4.471, 9.188, 21.913], [1.827, 8.238, 21.913], [7.555, 12.989, 21.913], [4.911, 12.039, 21.913], [2.267, 11.089, 21.913], [5.352, 14.89, 21.913], [2.708, 13.94, 21.913], [2.561, 2.218, 24.266], [7.408, 1.268, 24.266], [4.764, 0.318, 24.266], [3.002, 5.07, 24.266], [7.849, 4.119, 24.266], [5.205, 3.169, 24.266], [3.442, 7.921, 24.266], [0.798, 6.97, 24.266], [5.646, 6.02, 24.266], [3.883, 10.772, 24.266], [1.239, 9.821, 24.266], [6.086, 8.871, 24.266], [4.324, 13.623, 24.266], [1.68, 12.673, 24.266], [6.527, 11.722, 24.266], [2.12, 15.524, 24.266], [6.968, 14.573, 24.266]]}, "structure_relaxed_by_DFT": {"cell_angstrom": [[7.492, 0.0, 0.0], [0.0, 16.157, 0.0], [0.0, 0.0, 29.766]], "elements": ["O", "O", "O", "O", "Bi", "Bi", "Bi", "Bi", "O", "O", "O", "O", "Bi", "Bi", "Bi", "Bi", "O", "O", "O", "O", "O", "O", "O", "O", "Bi", "Bi", "Bi", "Bi", "O", "O", "O", "O", "Bi", "Bi", "Bi", "Bi", "O", "O", "O", "O", "O", "O", "O", "O", "Bi", "Bi", "Bi", "Bi", "O", "O", "O", "O", "Bi", "Bi", "Bi", "Bi", "O", "O", "O", "O", "O", "O", "O", "O", "Bi", "Bi", "Bi", "Bi", "O", "O", "O", "O", "Bi", "Bi", "Bi", "Bi", "O", "O", "O", "O", "Ag", "Ag", "Ag", "Ag", "Ag", "Ag", "Ag", "Ag", "Ag", "Ag", "Ag", "Ag", "Ag", "Ag", "Ag", "Ag", "Ag", "Ag", "Ag", "Ag", "Ag", "Ag", "Ag", "Ag", "Ag", "Ag", "Ag", "Ag", "Ag", "Ag", "Ag", "Ag", "Ag", "Ag", "Ag", "Ag", "Ag", "Ag", "Ag", "Ag", "Ag", "Ag", "Ag", "Ag", "Ag", "Ag", "Ag", "Ag", "Ag", "Ag", "Ag", "Ag", "Ag", "Ag", "Ag", "Ag", "Ag", "Ag", "Ag", "Ag", "Ag", "Ag", "Ag", "Ag", "Ag", "Ag", "Ag", "Ag"], "positions_angstrom": [[3.703, 2.321, 5.659], [3.703, 10.399, 5.659], [6.666, 3.661, 6.012], [6.666, 11.739, 6.012], [1.277, 2.805, 5.5], [1.277, 10.883, 5.5], [4.377, 8.348, 5.749], [4.377, 0.269, 5.749], [2.112, 4.674, 5.866], [2.112, 12.753, 5.866], [6.638, 0.761, 6.08], [6.638, 8.84, 6.08], [4.543, 4.333, 5.652], [4.543, 12.412, 5.652], [0.209, 6.964, 5.895], [0.209, 15.043, 5.895], [2.162, 7.916, 6.366], [2.162, 15.994, 6.366], [5.519, 6.319, 6.51], [5.519, 14.397, 6.51], [1.11, 2.402, 7.571], [1.11, 10.48, 7.571], [4.345, 0.461, 7.842], [4.345, 8.539, 7.842], [6.369, 2.328, 7.797], [6.369, 10.406, 7.797], [1.833, 4.733, 8.411], [1.833, 12.812, 8.411], [0.348, 6.73, 7.961], [0.348, 14.808, 7.961], [4.498, 4.21, 7.813], [4.498, 12.288, 7.813], [2.276, 0.233, 8.463], [2.276, 8.311, 8.463], [5.592, 5.94, 8.602], [5.592, 14.018, 8.602], [7.208, 4.432, 9.211], [7.208, 12.511, 9.211], [2.94, 6.463, 9.43], [2.94, 14.542, 9.43], [6.122, 1.855, 10.797], [6.143, 9.945, 10.767], [2.375, 3.954, 10.524], [2.359, 12.043, 10.513], [3.922, 2.254, 11.146], [3.933, 10.345, 11.094], [7.084, 7.957, 11.408], [7.046, 16.026, 11.464], [4.841, 4.102, 11.916], [4.814, 12.198, 11.886], [1.293, 1.545, 11.815], [1.308, 9.641, 11.778], [7.534, 3.508, 11.411], [7.533, 11.601, 11.408], [3.071, 5.738, 11.713], [3.058, 13.81, 11.707], [5.057, 7.466, 12.032], [5.022, 15.512, 12.108], [0.761, 5.94, 12.072], [0.733, 14.032, 12.088], [3.813, 1.851, 13.209], [3.821, 9.925, 13.146], [7.185, 0.179, 13.564], [7.222, 8.253, 13.507], [1.563, 1.356, 13.924], [1.608, 9.414, 13.88], [4.912, 3.888, 14.136], [4.875, 11.935, 14.129], [2.6, 7.511, 13.87], [2.547, 15.59, 13.962], [7.165, 3.751, 13.722], [7.097, 11.857, 13.727], [4.78, 16.006, 14.148], [4.849, 7.946, 14.08], [0.845, 5.614, 14.181], [0.847, 13.676, 14.19], [2.632, 4.546, 13.632], [2.569, 12.572, 13.585], [5.385, 5.923, 14.65], [5.168, 13.964, 14.778], [2.529, 2.313, 17.117], [7.394, 1.348, 17.11], [4.749, 0.442, 17.16], [2.94, 5.151, 17.131], [7.815, 4.174, 17.137], [5.171, 3.236, 17.152], [3.393, 8.017, 17.124], [0.756, 7.069, 17.142], [5.597, 6.083, 16.999], [3.881, 10.856, 17.11], [1.227, 9.909, 17.104], [6.063, 8.957, 17.1], [4.333, 13.73, 17.013], [1.687, 12.749, 17.157], [6.545, 11.777, 17.125], [2.114, 15.623, 17.081], [6.974, 14.674, 17.136], [4.158, 1.943, 19.492], [1.53, 0.983, 19.469], [6.375, 0.038, 19.475], [4.609, 4.806, 19.45], [1.963, 3.843, 19.482], [6.81, 2.887, 19.477], [5.056, 7.625, 19.432], [2.402, 6.696, 19.475], [7.231, 5.744, 19.446], [5.498, 10.49, 19.473], [2.854, 9.551, 19.472], [7.693, 8.601, 19.468], [5.94, 13.344, 19.446], [3.318, 12.407, 19.446], [0.657, 11.446, 19.482], [3.737, 15.226, 19.435], [1.092, 14.301, 19.474], [5.808, 1.575, 21.806], [3.164, 0.624, 21.806], [0.52, -0.326, 21.806], [6.249, 4.426, 21.806], [3.605, 3.475, 21.806], [0.961, 2.525, 21.806], [6.69, 7.277, 21.806], [4.046, 6.326, 21.806], [1.402, 5.376, 21.806], [7.13, 10.128, 21.806], [4.486, 9.178, 21.806], [1.842, 8.227, 21.806], [7.571, 12.979, 21.806], [4.927, 12.029, 21.806], [2.283, 11.078, 21.806], [5.368, 14.88, 21.806], [2.724, 13.93, 21.806], [2.577, 2.208, 24.159], [7.424, 1.258, 24.159], [4.78, 0.307, 24.159], [3.017, 5.059, 24.159], [7.865, 4.109, 24.159], [5.221, 3.158, 24.159], [3.458, 7.91, 24.159], [0.814, 6.96, 24.159], [5.661, 6.01, 24.159], [3.899, 10.762, 24.159], [1.255, 9.811, 24.159], [6.102, 8.861, 24.159], [4.339, 13.613, 24.159], [1.695, 12.662, 24.159], [6.543, 11.712, 24.159], [2.136, 15.514, 24.159], [6.983, 14.563, 24.159]]}, "notes_on_the_results": {"warnings": ["The ceramic's top, from which the height is taken, is at its highest O, and 0.71 Å above the bare face's. Of the atoms in its outer 1 Å, 7 of 12 O have risen by 0.14 to 0.78 Å and 8 of 8 Bi have risen by 0.11 to 0.24 Å. The rest have kept their heights within 0.1 Å."]}, "run_times": ["search of a film's placings with PET-MAD (148 atoms): 187 s on 16 vCPUs (AMD EPYC).", "r²SCAN+rVV10 relaxation of a slab, 5 runs (68 to 148 atoms): 119 to 603 s each on 16 vCPUs (AMD EPYC, Intel Xeon).", "r²SCAN+rVV10 levels of a slab (148 atoms): 246 s on 16 vCPUs (AMD EPYC)."]}